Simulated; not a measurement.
{"formula": "Li3Fe2(PO4)3", "space_group": "R-3", "property": "electronic permittivity and Born charges", "method": {"name": "HSE06 perturbation theory, with the ions held, on the structure from r²SCAN+U (U = 2.5 eV on Fe), in its magnetic order", "program": "dft", "known_error": "In our tests of HSE06 on 15 magnetic insulators, beside four in which it gave no value or didn't finish, the electronic permittivity was typically 6% from the measured one, and no crystal's mean error was much over 10%, except in two compounds of Eu, whose values were 20 and 51% too high."}, "notes": ["The indices and the reflectance, at normal incidence, hold well below the gap and above the vibrations, and the polarisability is by Clausius and Mossotti's relation. A single permittivity is a mean over directions, and the single index and the reflectance follow from the mean electronic permittivity. The principal indices are listed lowest first, and the birefringence is their spread.", "Tensors have x along a and y in the plane of a and b, and a Born tensor is that of the atom at its site's listed position, with a row for each direction of the field. An element's sites are numbered in the structure's order.", "The structure's stability wasn't tested in HSE06.", "The remaining notes are on the crystal's structure and ground state.", "A real form can lie above another if it is made at high pressure or temperature. DFT can also misrank two forms, as r²SCAN puts rutile above anatase, and hcp Co above bcc.", "In our tests on oxides, the gap in r²SCAN with a U missed measured ones by 0.5 eV on average, and was about as often too wide as too narrow.", "r²SCAN+U can choose the wrong magnetic order, or give one to a crystal that really has none."], "caution": "The crystal's structure or ground state is in some doubt; see the notes after the results.", "values": {"electronic_permittivity": 3.01, "refractive_index": 1.74, "principal_refractive_indices": [1.731, 1.739, 1.739], "birefringence": 0.008, "reflectance_below_the_gap": 0.072, "electronic_polarisability_Å3_per_formula_unit": 21.7, "electronic_permittivity_tensor": [[3.02, 0, 0], [0, 3.02, 0], [0, 0, 3.0]], "born_charges_e": [{"site": "Li", "mean": 1.07, "tensor": [[1.11, -0.09, 0.08], [-0.07, 1.13, 0.13], [0.1, 0.13, 0.99]]}, {"site": "Fe1", "mean": 3.81, "tensor": [[3.99, 0.44, 0], [-0.44, 3.99, 0], [0, 0, 3.46]]}, {"site": "Fe2", "mean": 4.07, "tensor": [[3.96, 0.31, 0], [-0.31, 3.96, 0], [0, 0, 4.28]]}, {"site": "P", "mean": 3.95, "tensor": [[3.7, -0.66, 0.02], [0.46, 4.17, 0.59], [0.76, 0.05, 3.97]]}, {"site": "O1", "mean": -1.88, "tensor": [[-1.35, 0.58, 0.62], [0.47, -1.95, -1.12], [0.41, -0.91, -2.34]]}, {"site": "O2", "mean": -1.92, "tensor": [[-1.42, 0.3, 0.38], [0.25, -2.78, -0.42], [0.46, -0.81, -1.58]]}, {"site": "O3", "mean": -1.89, "tensor": [[-1.5, 0.26, -0.28], [0.1, -2.03, 0.72], [-0.31, 0.83, -2.13]]}, {"site": "O4", "mean": -1.95, "tensor": [[-1.85, 0.9, -0.59], [0.58, -2.51, 0.73], [-0.46, 0.91, -1.49]]}]}, "structure": {"cell": {"a": 8.336, "c": 22.517}, "sites": [["Li", "18f", 0.0206, 0.3825, 0.2147], ["Fe", "6c", 0, 0, 0.151], ["Fe", "6c", 0, 0, 0.3537], ["P", "18f", -0.0004, 0.7086, 0.25], ["O", "18f", 0.0031, 0.1981, 0.6932], ["O", "18f", 0.0506, 0.8362, 0.5882], ["O", "18f", 0.0927, 0.8545, 0.1986], ["O", "18f", 0.0973, 0.8655, 0.8974]], "relaxed_in": "r²SCAN+U (U = 2.5 eV on Fe)", "starting_structure": "a measured one from the Crystallography Open Database"}, "ground_state": {"method": "r²SCAN+U", "program": "dft", "energy_above_hull_meV_per_atom": 6, "magnetic_order": "ferrimagnetic"}, "notes_on_the_results": {"notes": ["The remaining notes are on the crystal's structure and ground state.", "The crystal lies 6 meV per atom above another structure of this formula, one from the Materials Project in space group P2_1/c.", "Its opposed Fe moments are equal, as in an antiferromagnet, and it counts as ferrimagnetic only because no symmetry relates their sites."]}, "run_times": {"this_property": ["HSE06 single point (40 atoms, 16 k-points, spin-polarised): 67 s on 16 vCPUs (Intel Xeon).", "HSE06 DFPT permittivity and Born charges with their ground state (40 atoms, 16 k-points, further k-points of its own for the field's response, spin-polarised): 12 min on 32 vCPUs (Intel Xeon).", "Together these used 6.8 vCPU-hours."]}}